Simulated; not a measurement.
{"formula": "Cs6Ni5F16", "space_group": "Cmce", "property": "relaxed structure and formation energy", "method": {"name": "r²SCAN+U (U = 2.4 eV on Ni)", "program": "dft", "known_error": "On oxides and halides with a U in our tests, it missed measured formation enthalpies by 0.03 eV per atom and volumes by 1% on average. Its competing phases and elements may have used any of our builds. Put on one zero, their energies agreed within 0.13 meV per atom in nine of ten, but about one magnetic run in fifty ended in another state."}, "notes": ["A learned potential took the relaxation's first steps, and DFT finished it. No distortion of lower symmetry was looked for, except any that an order of spins or orbitals brings, so the crystal may be unstable against one.", "The hull is built from a list of measured and predicted phases of these elements, in the same method. Most of those were relaxed by a learned potential and then loosely by DFT, which in a few left the potential's cell as it was.", "The energies of the metals with a U, and of O₂, F₂ and Cl₂, each have a shift that is fitted to measured formation enthalpies.", "In our tests on fluorides of Cr and Co, the method favoured the metal's higher valence by about 0.2 eV per metal atom, which bears on the energy above the hull.", "A label such as Cs1 counts that element's sites, in the structure's order.", "The formation energy is relative to bcc Cs, Ni's fitted energy and F₂'s fitted energy.", "Our list of phases has no other structure of this formula, so none was compared.", "In our tests on five chlorides and bromides, the gap in r²SCAN with a U was up to 1.5 eV too narrow. We have tested no fluoride, whose gap may be several eV too narrow.", "r²SCAN+U can choose the wrong magnetic order, or give one to a crystal that really has none."], "structure": {"cell": {"a": 6.186, "b": 14.548, "c": 21.438}, "sites": [["Cs", "8f", 0, 0.0753, 0.322], ["Cs", "8f", 0, 0.1273, 0.8366], ["Cs", "8f", 0, 0.1473, 0.5202], ["Ni", "4a", 0, 0, 0], ["Ni", "8f", 0, 0.1206, 0.0915], ["Ni", "8f", 0, 0.2379, 0.1886], ["F", "8e", 0.25, 0.2339, 0.25], ["F", "8f", 0, 0.0955, 0.1832], ["F", "8f", 0, 0.129, 0.6843], ["F", "8f", 0, 0.139, 0.998], ["F", "16g", 0.2121, 0.2184, 0.1146], ["F", "16g", 0.2147, 0.0204, 0.0687]], "relaxed_in": "r²SCAN+U (U = 2.4 eV on Ni)", "before_relaxation": {"source": "a calculated one from the Materials Cloud three-dimensional crystals database, as copied in the data set Massive Atomic Diversity", "space_group": "Cmce", "cell": {"a": 6.125, "b": 14.334, "c": 21.416}, "sites": [["Cs", "8f", 0, 0.0788, 0.3219], ["Cs", "8f", 0, 0.1259, 0.8345], ["Cs", "8f", 0, 0.146, 0.5212], ["Ni", "4a", 0, 0, 0], ["Ni", "8f", 0, 0.1215, 0.0919], ["Ni", "8f", 0, 0.2401, 0.1883], ["F", "8e", 0.25, 0.234, 0.25], ["F", "8f", 0, 0.0956, 0.1833], ["F", "8f", 0, 0.1253, 0.6858], ["F", "8f", 0, 0.1406, 0.9988], ["F", "16g", 0.2123, 0.221, 0.1153], ["F", "16g", 0.2157, 0.0204, 0.0687]]}}, "values": {"formation_energy_eV_per_atom": -2.652, "energy_above_hull_meV_per_atom": 3, "band_gap_eV": 5.03, "gap_is_direct": false, "least_direct_gap_eV": 5.05, "density_g_per_cm3": 4.8, "volume_Å3_per_atom": 17.86, "magnetic_order": "antiferromagnetic", "kind_of_order_is_decided_in_this_method": true, "net_moment_μB_per_formula_unit": 0.0, "dimensions_of_bonding": 3, "is_polar": false, "nearest_neighbours_Å": {"Ni–F": 1.94, "Cs–F": 2.98}, "neighbours": {"Cs1": "10 F at 2.98 to 3.18 Å", "Cs2": "11 F at 3.05 to 3.46 Å", "Cs3": "12 F at 3.11 to 3.55 Å [CsF₁₂ anticuboctahedron]", "Ni1 and Ni2": "6 F at 2.00 to 2.03 Å [NiF₆ octahedron, angles 82 to 99°]", "Ni3": "6 F at 1.94 to 2.08 Å [NiF₆ octahedron, angles 78 to 99°]", "F1": "2 Ni at 2.03 Å (177° apart) and 4 Cs (2 at 3.15 and 2 at 3.18 Å)", "F2, F4 and F6": "2 Ni at 2.00 to 2.07 Å (81 to 83° apart) and 4 Cs at 2.99 to 3.46 Å", "F3": "1 Ni at 1.94 Å and 5 Cs at 2.98 to 3.53 Å", "F5": "2 Ni at 2.00 and 2.08 Å (83° apart) and 4 Cs (3 at 3.05 to 3.11 and 1 at 3.55 Å)"}, "shortest_distances_of_other_pairs_Å": {"Ni–Ni": 2.63, "Cs–Ni": 3.67}, "lowest_mixture_of_other_formulas": [{"formula": "Cs4Ni3F10", "space_group": "Cmce", "share_of_atoms": 0.63, "formation_energy_eV_per_atom": -2.671, "structure_is_from": "the Materials Project"}, {"formula": "CsNiF3", "space_group": "R-3m", "share_of_atoms": 0.37, "formation_energy_eV_per_atom": -2.626, "structure_is_from": "the Materials Project"}], "energy_above_that_mixture_meV_per_atom": 3}, "notes_on_the_results": {"notes": ["Through their 6 F, Ni1 and Ni2 each share faces with 2 Ni. Through its 6 F, Ni3 shares a face with 1 Ni, and corners with 2 Ni (Ni–F–Ni 177°). That count leaves out Cs.", "Occupations of the d shells' natural orbitals, out of 1 for each spin, with U = 2.4 eV on Ni: Ni1, majority 1.00 × 5 and minority 1.00 × 3, 0.12, 0.11; Ni2, majority 1.00 × 5 and minority 1.00 × 3, 0.11 × 2; Ni3, majority 1.00 × 5 and minority 1.00 × 3, 0.11, 0.10.", "The band gap is indirect, from Γ to the zone-boundary point k = (0, 1, 0). The least direct gap lies at the zone-boundary point k = (0, 1, 0). Here k is in the reciprocal axes of the conventional cell."]}, "run_times": {"relaxation_and_ground_state": ["The learned potential PET-OMat, first guess at the structure, which DFT may not use (54 atoms): 19 s on 4 vCPUs (AMD EPYC).", "r²SCAN+U single point, 83 runs (spin-polarised): from 14 s (54 atoms, 12 k-points, light settings) to 71 s (54 atoms, 40 k-points) on 16 vCPUs (AMD EPYC), summing to 37 min.", "r²SCAN+U single point (54 atoms, 12 k-points, light settings): 37 s on 4 vCPUs (AMD EPYC).", "r²SCAN+U relaxation (54 atoms, 12 k-points, spin-polarised, 5 steps): 44 s on 16 vCPUs (AMD EPYC).", "r²SCAN+U single point with band energies, 2 runs (54 atoms, 40 k-points, spin-polarised): 94 s (bands at 34 k-points) and 2.1 min (bands at 42 k-points) on 16 vCPUs (AMD EPYC).", "Together these used 11 vCPU-hours."]}}